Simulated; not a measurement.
{"formula": "Bi4Sb3Te", "space_group": "Pm", "property": "orbital make-up of the electronic states", "method": {"name": "r²SCAN+rVV10, with Löwdin's projections of the states", "program": "our DFT code", "known_error": "In our tests on 61 crystals, our DFT code and VASP agreed within 0.05 eV on a centre and 1 point on a share nine times in ten, but another choice of orbitals often changes a share by 10 to 60% of itself, and typically moves a centre by 0.1 eV, or by 0.3 for an early metal's d and 0.7 for a metal's p."}, "notes": ["Our DFT code projects the states on free atoms' orbitals, made orthogonal by Löwdin's method, and our own script averages over energy, so counts and shares are approximate.", "A shell's centre is the mean energy of the middle 80% of its filled states, over all its element's atoms, and its marks are the means around their 10% and 90% points. Its count includes its share of the bonds, so a formally empty shell has one too.", "Energies are from the Fermi level, and states are counted down to −17 eV. A shell may have gaps between its marks, so its centre is a mean and needn't be a level. Weight in a distant band can pull a mark far out, and the centre too.", "Densities of states are of both spins, and are converged to about 5%, except beside narrow peaks and in dips. Those at the Fermi level are averaged over about 0.1 eV, so beside a steep edge they take in its tail.", "The rest of the states lies in shells that aren't named, such as most elements' outer s, or in no orbital, as between the atoms.", "These states are calculated without spin–orbit coupling, which would split Bi 6p, Sb 5p and Te 5p."], "values": {"filled_shells": {"Bi 6s": {"electrons_per_atom": 1.9, "centre_eV": -11.28, "lower_mark_eV": -12.9, "upper_mark_eV": -5.7}, "Bi 6p": {"electrons_per_atom": 2.9, "centre_eV": -3.46, "lower_mark_eV": null, "upper_mark_eV": -1.0}, "Sb 5s": {"electrons_per_atom": 1.8, "centre_eV": -9.36, "lower_mark_eV": -12.3, "upper_mark_eV": -5.2}, "Sb 5p": {"electrons_per_atom": 3.4, "centre_eV": -2.93, "lower_mark_eV": null, "upper_mark_eV": -1.1}, "Te 5s": {"electrons_per_atom": 1.9, "centre_eV": -11.67, "lower_mark_eV": -13.3, "upper_mark_eV": -7.8}, "Te 5p": {"electrons_per_atom": 4.2, "centre_eV": -3.3, "lower_mark_eV": -6.0, "upper_mark_eV": -1.4}}, "states_at_the_fermi_level_per_eV_per_atom": 0.51, "mean_states_per_eV_per_atom_in_ranges_from_the_fermi_level": {"−1.5 to 0 eV": 0.38, "−0.3 to 0 eV": 0.35, "0 to 0.3 eV": 0.59, "0 to 1.5 eV": 0.59}, "shares_at_the_fermi_level_percent": {"Bi 6p": 68, "Sb 5p": 13, "Te 5p": 7, "Sb 5s": 5, "Te 5s": 2, "Bi 6s": 2, "the rest": 3}, "states_at_the_fermi_level_per_eV_per_atom_of_its_element": {"Bi 6s": 0.019, "Bi 6p": 0.69, "Sb 5s": 0.067, "Sb 5p": 0.18, "Te 5s": 0.084, "Te 5p": 0.3}}, "structure": {"cell": {"a": 7.84, "b": 4.398, "c": 7.951, "beta": 108.22}, "sites": [["Bi", "1a", 0, 0, 0], ["Bi", "1a", 0.486, 0, 0.4861], ["Bi", "1b", 0.0053, 0.5, 0.5115], ["Bi", "1b", 0.4986, 0.5, 0.0177], ["Sb", "1a", 0.2166, 0, 0.7473], ["Sb", "1a", 0.7163, 0, 0.2472], ["Sb", "1b", 0.2201, 0.5, 0.2475], ["Te", "1b", 0.7153, 0.5, 0.747]], "relaxed_in": "r²SCAN+rVV10", "starting_structure": "a calculated one from the Alexandria database"}, "ground_state": {"method": "r²SCAN+rVV10", "program": "our DFT code", "energy_above_hull_meV_per_atom": 53, "magnetic_order": "none"}, "notes_on_the_results": {"notes": ["Part of Bi 6p lies far down, among the s bands, which pull its lower mark down to −8.2 eV, so that isn't given as a value.", "Part of Sb 5p lies far down, among the s bands, which pull its lower mark down to −7.6 eV, so that isn't given as a value.", "Within 1.5 eV of the Fermi level the density of states, per eV and atom and averaged over about 0.1 eV, is highest (0.70) at −1.30 eV. Within 1.5 eV of the Fermi level it is lowest (0.040) at −0.55 eV."]}, "run_times": {"this_property": ["Our DFT code, r²SCAN+rVV10 single point with density of states (8 atoms, 200 k-points, 1,215-point k-mesh for the density of states): 79 s on 16 vCPUs (AMD EPYC)."]}}